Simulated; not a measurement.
{"formula": "ScSI", "space_group": "Pmmn", "property": "the gap and the moments in HISS, a hybrid with two range separations", "method": {"name": "a middle-range hybrid, starting from the crystal as relaxed in r²SCAN+rVV10", "program": "dft", "run_in": "HISS", "in_general": "HISS has exact exchange only at middle range (Lucero et al., 2012). Spin–orbit coupling and zero-point motion are left out. Allowing for those, in our tests it usually beat HSE06 in main-group semiconductors above 1.5 eV (tetrahedral ones mostly within 0.3), copper and silver halides, and wide-gap ionic crystals, though there it stays too narrow. Narrower gaps were too wide, and transition-metal oxides' by up to 3 eV. The DFT code gives the levels and the moments, and our own scripts find the band edges among them.", "caveats": ["Spin–orbit coupling, which is left out, may narrow this gap. In our tests on 207 iodides, pooled over methods from PBE and r²SCAN to hybrids and G₀W₀, it took 0.2 eV off the gap in the median, and up to 0.5.", "The authors of HISS fitted its three parameters partly to the band gaps of a small set of solids, and this crystal may have been among them."]}, "notes": ["The DFT code calculated the crystal as relaxed in r²SCAN+rVV10, with no atom moved, in HISS, which has exact exchange only at middle range, on PBE: at most 36%, where two electrons are 0.8 Å apart, and none where they meet or are far apart."], "values": {"band_gap_by_HISS_in_eV": 3.07, "excess_of_the_least_direct_gap_over_the_band_gap_by_HISS_in_eV": 0.1}, "structure": {"origin_choice": 2, "cell": {"a": 3.901, "b": 5.07, "c": 8.939}, "sites": [["Sc", "2a", 0.25, 0.25, 0.1122], ["S", "2b", 0.25, 0.75, 0.0767], ["I", "2b", 0.25, 0.75, 0.6512]], "relaxed_in": "r²SCAN+rVV10", "starting_structure": "a calculated one, made by putting other elements into a structure from the Materials Project or the Crystallography Open Database and relaxing it with the learned potential PET-OMat"}, "notes_on_the_results": {"notes": ["Band gap (HISS): 3.07 eV, indirect, from Γ to a point near k = (0.25, 0, 0.5). The least direct gap is 3.17 eV, at Γ. Spin–orbit coupling, which is left out, may narrow this gap. In our tests on 207 iodides, pooled over methods from PBE and r²SCAN to hybrids and G₀W₀, it took 0.2 eV off the gap in the median, and up to 0.5. r²SCAN+rVV10's own gap is 1.99 eV, from Γ to a point near k = (0.17, 0, 0.5), and its least direct gap is 2.04 eV. Here k is in the reciprocal axes of the conventional cell."]}, "run_times": {"this_calculation": ["HISS single point with band energies (6 atoms, 64 k-points, bands at 5 k-points): 78 s on 16 vCPUs (Intel Xeon)."]}}